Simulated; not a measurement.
{"formula": "Zr2Ni", "space_group": "I4/mcm", "property": "the formation energy and the cohesive energy", "method": {"name": "the RPA on formation and cohesion, starting from the crystal as relaxed in r²SCAN", "program": "VASP 6.6.1", "as_run": ["VASP calculated the energy by the RPA, with exact exchange, on r²SCAN's orbitals, for the structure that r²SCAN relaxed, and moved no atom."], "by_quantity": ["formation energy: RPA; from hcp Zr", "cohesive energy: RPA"], "in_general": "Exact exchange plus correlation in the random-phase approximation (RPA), on r²SCAN's orbitals, for the relaxed crystal, its elements and most free atoms, without vibrations. It takes metals and magnets. In our tests it missed 41 measured formation enthalpies by 0.05 eV per atom on average, and r²SCAN by 0.07. Twelve light insulators' cohesive energies were 0.1 to 0.4 eV per atom below the measurements in Goldzak et al. (2022). VASP gives the exchange and correlation energies. In a second check, our DFT code repeats them for the crystal and most elements, but no free atom. Our own scripts combine and extrapolate runs with several cutoffs, k-meshes, boxes and frozen cores.", "caveats": ["The error is judged from the changes with the k-mesh and from tests against a second program. The cohesive energy's error also has an allowance for the free atoms, which is largest, and partly a guess, for an open d shell. Both errors leave out the RPA's own error.", "The RPA's orbitals, r²SCAN's and not PBEsol's, were chosen here partly because they matched measured energies and volumes slightly better, in tests that may have included this crystal."]}, "notes": ["VASP calculated the energy by the RPA, with exact exchange, on r²SCAN's orbitals, for the structure that r²SCAN relaxed, and moved no atom.", "The error is judged from the changes with the k-mesh and from tests against a second program. The cohesive energy's error also has an allowance for the free atoms, which is largest, and partly a guess, for an open d shell. Both errors leave out the RPA's own error. Between two forms of one formula the elements cancel, which usually leaves an error of 0.01 to 0.025 eV per atom. The calculations went as far as 64 k-points for Zr₂Ni."], "values": {"formation_energy_by_the_RPA_in_eV_per_atom": "-0.3 (from hcp Zr)", "cohesive_energy_by_the_RPA_in_eV_per_atom": 5.68}, "structure": {"cell": {"a": 6.472, "c": 5.245}, "sites": [["Zr", "8h", 0.1644, 0.6644, 0], ["Ni", "4a", 0, 0, 0.25]], "relaxed_in": "r²SCAN", "starting_structure": "a measured one from the Crystallography Open Database"}, "notes_on_the_results": {"notes": ["Formation energy by the RPA: −0.30 ± 0.04 eV per atom, from hcp Zr (space group P6_3/mmc) and ferromagnetic fcc Ni (space group Fm-3m), whose energies were found beforehand. r²SCAN makes the moments of metallic Ni too large, so the magnetic part of its energy is the RPA's on PBEsol's orbitals, which in VASP changes the metal's energy by only 0.001 eV for each Ni atom. Solid Zr and Ni are as r²SCAN+rVV10 relaxed them.", "r²SCAN itself gives a formation energy of −0.305 eV per atom, from ω-Zr (space group P6/mmm, lower in r²SCAN than its usual form). From the RPA's forms of the elements it would give about −0.31.", "Cohesive energy by the RPA: 5.68 ± 0.27 eV per atom, from free atoms, without zero-point motion. For comparison, it gives 5.9 ± 0.3 for hcp Zr and 4.3 ± 0.6 for ferromagnetic fcc Ni, in eV per atom.", "r²SCAN itself gives a cohesive energy of 5.65 eV per atom. On the same structure as the RPA, exact exchange alone gives −0.4 eV per atom, so that without correlation the crystal wouldn't be bound."], "on_the_method": {"uncertainty_of_the_calculation": {"formation energy": "0.04 eV per atom", "cohesive energy": "0.27 eV per atom"}}}, "run_times": {"this_calculation": ["Choice of k-meshes: 1 s on 4 vCPUs (AMD EPYC).", "VASP, r²SCAN ground state (6 atoms, 12×12×12 k-mesh): 4.9 min on 16 vCPUs (AMD EPYC).", "VASP, RPA@r²SCAN total energy with its ground state (6 atoms, 16 k-points, 460 eV cutoff, all bands, 307 eV response cutoff): 38 min on 32 vCPUs (Intel Xeon).", "VASP, RPA@r²SCAN total energy at reduced cutoffs with its ground state, 2 runs (6 atoms, 380 eV cutoff, bands to 201 eV, 137 eV response cutoff): 4.4 min (16 k-points) and 14 min (32 k-points) on 16 vCPUs (Intel Xeon).", "VASP, RPA@r²SCAN total energy at reduced cutoffs with its ground state (6 atoms, 4×4×4 k-mesh, 380 eV cutoff, bands to 201 eV, 137 eV response cutoff): 21 min on 32 vCPUs (AMD EPYC).", "Together these used 38 vCPU-hours."]}}